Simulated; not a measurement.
{"formula": "C22H36CuN6O12", "space_group": "P-1", "property": "refractive index and optical absorption", "method": {"name": "r²SCAN+rVV10 by independent particles, moved to HSE06's gap, without excitons, local fields, phonons or spin–orbit coupling", "program": "dft", "known_error": "We have no test on magnets, and in our tests on 54 other crystals with direct gaps over 1.2 eV, it missed the refractive index measured below the gap by 3% on average."}, "notes": ["The onsets share the error of HSE06's gap. In our tests on nine magnetic oxides of copper, HSE06's gap was always wider than the measured one, by 1.4 eV on average.", "Coordinates of k are in the reciprocal axes of the conventional cell.", "The remaining notes are on the crystal's structure and ground state.", "r²SCAN binds monovalent Cu in oxides too weakly against divalent Cu and the metal, by about 0.1 eV for each Cu atom in our test against measurement. So it makes Cu₂O unstable against CuO and Cu, though the real one is stable.", "Without a U, the gap in r²SCAN+rVV10 of a compound with moments on an open d shell can be several times too narrow.", "r²SCAN+rVV10 can choose the wrong magnetic order, or give one to a crystal that really has none."], "caution": "Some of these results are doubtful; see the notes after them.", "structure": {"cell": {"a": 7.059, "b": 9.129, "c": 11.025, "alpha": 73.96, "beta": 84.89, "gamma": 68.4}, "sites": [["N", "2i", 0.1301, 0.7613, 0.0323], ["N", "2i", 0.3053, 0.4994, 0.0981], ["N", "2i", 0.3805, 0.0161, 0.6285], ["H", "2i", 0.0019, 0.6581, 0.3298], ["H", "2i", 0.0723, 0.5916, 0.77], ["H", "2i", 0.063, 0.0876, 0.6216], ["H", "2i", 0.0994, 0.5666, 0.5531], ["H", "2i", 0.1842, 0.107, 0.4721], ["H", "2i", 0.2069, 0.7156, 0.4847], ["H", "2i", 0.201, 0.9107, 0.5713], ["H", "2i", 0.1903, 0.4638, 0.3539], ["H", "2i", 0.2544, 0.7883, 0.2424], ["H", "2i", 0.299, 0.1061, 0.9452], ["H", "2i", 0.3208, 0.2451, 0.6624], ["H", "2i", 0.36, 0.5073, 0.5185], ["H", "2i", 0.3808, 0.9165, 0.9594], ["H", "2i", 0.4022, 0.3894, 0.1581], ["H", "2i", 0.4266, 0.2233, 0.5123], ["H", "2i", 0.3848, 0.1157, 0.2454], ["H", "2i", 0.4521, 0.594, 0.2718], ["H", "2i", 0.419, 0.8747, 0.3488], ["Cu", "1a", 0, 0, 0], ["C", "2i", 0.0015, 0.79, 0.8251], ["C", "2i", 0.1203, 0.6885, 0.9407], ["C", "2i", 0.1628, 0.5898, 0.3543], ["C", "2i", 0.1962, 0.0318, 0.5691], ["C", "2i", 0.2099, 0.5953, 0.4845], ["C", "2i", 0.2301, 0.5227, 0.9818], ["C", "2i", 0.2438, 0.6438, 0.1267], ["C", "2i", 0.2649, 0.3865, 0.9245], ["C", "2i", 0.2894, 0.6594, 0.2499], ["C", "2i", 0.4288, 0.1615, 0.6126], ["C", "2i", 0.4857, 0.8782, 0.7109], ["O", "2i", 0.013, 0.2825, 0.2589], ["O", "2i", 0.0842, 0.062, 0.1892], ["O", "2i", 0.187, 0.4209, 0.8168], ["O", "2i", 0.2651, 0.0171, 0.9276], ["O", "2i", 0.3666, 0.2443, 0.9878], ["O", "2i", 0.4458, 0.7512, 0.7368]], "relaxed_in": "r²SCAN+rVV10", "starting_structure": "a measured one from the Crystallography Open Database"}, "values": {"refractive_index_at_long_wavelengths": 1.64, "electronic_permittivity": 2.68, "refractive_index_at_589_nm": 1.66, "refractive_index_at_589_nm_by_polarisation": {"at 30° from a": 1.51, "at 27° from c": 1.68, "at 40° from b": 1.78}, "birefringence_at_long_wavelengths": 0.244, "birefringence_at_589_nm": 0.263, "abbe_number": 44, "onset_of_direct_absorption_at_1_per_μm_eV": 4.79, "onset_above_band_gap_eV": 1.0, "onset_of_direct_absorption_at_10_per_μm_eV": 5.52, "direct_absorption_at_589_nm_per_μm": 0, "efficiency_of_an_ideal_solar_cell_0.5_μm_thick_by_direct_absorption_percent": 0.0}, "ground_state": {"method": "r²SCAN+rVV10", "program": "dft", "energy_above_hull_meV_per_atom": 136, "magnetic_order": "ferromagnetic", "kind_of_order_is_decided_in_this_method": false}, "notes_on_the_results": {"notes": ["Every transition is moved up by 2.02 eV, which makes the least direct gap 3.82 eV, as in HSE06. The band gap in HSE06 is 3.79 eV, and without phonons nothing is absorbed between the two.", "The transition across r²SCAN+rVV10's least direct gap, at the zone-boundary point k = (0, 0.5, 0.5), is forbidden or nearly so: its Kane energy 2|p|²/m is under 0.01 eV. The first transition at that point whose mean Kane energy is 1 eV or more lies 2.01 eV higher.", "Direct absorption that is under 1 per μm, but can still matter in a thick piece, begins at the least direct gap of 3.82 eV.", "Some polarisation reaches 1 per μm at 4.77 eV, and each has done so by 5.47 eV. But they don't all reach it at once until 5.85 eV.", "Up to 11 eV, the mean ε₂, smoothed by 0.1 eV, has peaks of 1.5 at 5.9 eV, 3.2 at 7.5 eV, 0.87 at 8.4 eV and 1.5 at 9.9 eV.", "The shift exceeds the gap that it corrects, so the strength of the absorption near the edge is uncertain. Where that absorption is strong, the index is uncertain too, even at long wavelengths. In a magnet one shift for all transitions is crude, and those within an ion's own shell, which colour many such crystals, are missing. Local fields, which are strong in a molecule or a molecular ion, would lower the index most along its bonds, and can halve the birefringence, though they hardly changed a carbonate's.", "The remaining notes are on the crystal's structure and ground state.", "Its volume ends 7% smaller than in the measured structure from which it began. The calculation leaves out thermal and zero-point expansion.", "The magnetic order is undecided, since the lowest states are too close to rank with confidence. The spins lie 7.1 Å or more apart and hardly couple, so they would be paramagnetic at all but the lowest temperatures."]}, "run_times": {"this_property": ["HSE06 single point with band energies (77 atoms, 18 k-points, bands at 6 k-points, spin-polarised): 92 s on 32 vCPUs (Intel Xeon).", "r²SCAN+rVV10 single point with independent-particle optics (77 atoms, 72 k-points, 290 bands, k·p interpolation between the k-points, spin-polarised): 5.7 min on 16 vCPUs (Intel Xeon).", "r²SCAN+rVV10 single point with independent-particle optics (77 atoms, 72 k-points, 1 k-point for the optics, 96 empty bands, spin-polarised): 4.5 min on 16 vCPUs (Intel Xeon).", "Together these used 3.5 vCPU-hours."]}}